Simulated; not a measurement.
{"formula": "Zr5Sb", "space_group": "C2/m", "property": "relaxed structure and formation energy", "method": {"name": "r²SCAN", "program": "dft", "known_error": "On alloys and other crystals with few anions or none in our tests, it missed measured formation enthalpies by 0.05 eV per atom and volumes by 1.5% on average. Its competing phases and elements may have used any of our builds. Put on one zero, their energies agreed within 0.13 meV per atom in nine of ten, but about one magnetic run in fifty ended in another state."}, "notes": ["A learned potential took the relaxation's first steps, and DFT finished it. No distortion of lower symmetry was looked for, except any that an order of spins or orbitals brings, so the crystal may be unstable against one.", "The values with spin–orbit coupling rest on a further run, with no atom moved. All the others leave it out.", "The hull is built from a list of measured and predicted phases of these elements, in the same method. Most of those were relaxed by a learned potential and then loosely by DFT, which in a few left the potential's cell as it was.", "In our tests the cohesive energies of 22 transition metals missed by 0.4 eV per atom on average, and a compound carries its elements' errors in proportion.", "The states at the Fermi level are averaged over about 0.1 eV.", "A label such as Zr1 counts that element's sites, in the structure's order.", "The formation energy is relative to ω-Zr (lower in r²SCAN than its usual form) and rhombohedral Sb.", "Our list of phases has no other structure of this formula, so none was compared."], "values": {"formation_energy_eV_per_atom": -0.293, "energy_above_hull_meV_per_atom": 92, "cohesive_energy_eV_per_atom": 5.46, "band_gap_eV": 0.0, "states_at_fermi_level_per_eV_per_atom": 0.97, "unenhanced_sommerfeld_coefficient_mJ_per_K2_per_mol_of_atoms": 2.29, "density_g_per_cm3": 7.03, "volume_Å3_per_atom": 22.76, "magnetic_order": "none", "formation_energy_with_spin_orbit_eV_per_atom": -0.292, "band_gap_with_spin_orbit_eV": 0.0, "states_at_fermi_level_with_spin_orbit_per_eV_per_atom": 0.97, "dimensions_of_bonding": 3, "is_polar": false, "nearest_neighbours_Å": {"Zr–Zr": 3.1, "Zr–Sb": 3.12}, "neighbours": {"Zr1": "10 Zr (4 at 3.10, 4 at 3.15 and 2 at 3.34 Å) and 2 Sb at 3.32 Å [cuboctahedron]", "Zr2": "9 Zr at 3.10 to 3.34 Å and 3 Sb (2 at 3.12 and 1 at 3.31 Å) [cuboctahedron]", "Zr3": "10 Zr at 3.10 to 3.34 Å and 2 Sb at 3.14 Å [cuboctahedron]", "Sb": "12 Zr at 3.12 to 3.32 Å [cuboctahedron]"}, "lowest_mixture_of_other_formulas": [{"formula": "Zr3Sb", "space_group": "I-4", "share_of_atoms": 0.667, "formation_energy_eV_per_atom": -0.577, "structure_is_from": "the Materials Project"}, {"formula": "Zr", "share_of_atoms": 0.333}], "energy_above_that_mixture_meV_per_atom": 92}, "structure": {"cell": {"a": 10.484, "b": 4.117, "c": 6.641, "beta": 107.69}, "sites": [["Zr", "2a", 0, 0, 0], ["Zr", "4i", 0.3313, 0, 0.6642], ["Zr", "4i", 0.3344, 0, 0.1642], ["Sb", "2c", 0, 0, 0.5]], "relaxed_in": "r²SCAN", "before_relaxation": {"source": "a calculated one from the Alexandria database", "space_group": "C2/m", "cell": {"a": 10.567, "b": 4.079, "c": 6.665, "beta": 107.8}, "sites": [["Zr", "2a", 0, 0, 0], ["Zr", "4i", 0.3324, 0, 0.6655], ["Zr", "4i", 0.3337, 0, 0.1649], ["Sb", "2c", 0, 0, 0.5]]}}, "notes_on_the_results": {"notes": ["No lower state came from starting with parallel or opposed spins."]}, "run_times": {"relaxation_and_ground_state": ["The learned potential PET-MAD, first guess at the structure, which DFT may not use (6 atoms): 13 s on 4 vCPUs (AMD EPYC).", "r²SCAN single point, 12 runs (6 atoms): from 8 s (240 k-points, light settings) to 34 s (240 k-points, spin-polarised, light settings) on 4 vCPUs (Intel Xeon), summing to 3.9 min.", "r²SCAN single point, 5 runs (12 atoms, spin-polarised, light settings): from 9 s (120 k-points) to 22 s (144 k-points) on 16 vCPUs, summing to 80 s.", "r²SCAN relaxation (6 atoms, 288 k-points, 6 steps): 7 s on 16 vCPUs (AMD EPYC).", "r²SCAN single point with band energies (6 atoms, 400 k-points, bands at 465 k-points): 16 s on 16 vCPUs (Intel Xeon).", "r²SCAN single point with density of states (6 atoms, 144 k-points, 1,152-point k-mesh for the density of states): 6 s on 16 vCPUs (AMD EPYC).", "r²SCAN+SOC single point with density of states (6 atoms, 144 k-points, 1,152-point k-mesh for the density of states): 83 s on 16 vCPUs (Intel Xeon).", "Together these used 68 vCPU-minutes."]}}